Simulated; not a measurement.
{"formula": "Cu7Ag", "space_group": "Cmmm", "property": "electric field gradients and quadrupole couplings", "method": {"name": "r²SCAN", "program": "dft", "known_error": "In our tests on 74 crystals, 83 quadrupole couplings of various elements lay typically 10% from the measured ones, and within 25% four times in five, though small ones can be far off."}, "caution": "Some of these results are doubtful; see the notes after them.", "values": {"sites": null}, "structure": {"cell": {"a": 7.143, "b": 10.441, "c": 2.622}, "sites": [["Cu", "2a", 0, 0, 0], ["Cu", "4i", 0, 0.2505, 0], ["Cu", "8q", 0.2366, 0.1296, 0.5], ["Ag", "2b", 0.5, 0, 0]], "relaxed_in": "r²SCAN", "starting_structure": "a calculated one from the Open Quantum Materials Database"}, "ground_state": {"method": "r²SCAN", "program": "dft", "energy_above_hull_meV_per_atom": 60, "magnetic_order": "none"}, "notes_on_the_results": {"notes": ["The gradients are for atoms at rest. Vzz is the tensor's principal value of largest size, in 10²¹ V/m², and η its asymmetry. C_Q is the size of eQVzz/h, for ⁶³Cu, which has spin 3/2 and Q = −220 mb (Stone, IAEA, INDC(NDS)-0833, 2021). A site's number counts its element's sites in the structure's order. None is given as a value, since a gradient at Cu didn't settle.", "At Cu1, Vzz = +0.45 along a and η = 0.44, so ⁶³Cu has C_Q = 2.40 MHz and its NQR line at 1.24 MHz. A coarser mesh of k-points changes it by 23%.", "The gradient at Cu2 didn't settle, since its Vzz of about +0.11 changes by 0.07 on a coarser mesh of k-points.", "The gradient at Cu3 didn't settle, since its Vzz of about −0.14 changes by 0.05 on a coarser mesh of k-points.", "By Löwdin's projections, Cu1's d orbitals hold 9.81 electrons, and dxy + dx²−y² − (dxz + dyz)/2 − dz² is 0.00, with z along the axis of Vzz. These counts move charge from anions to cations, so they compare only between sites with like neighbours, and to about 0.03 electron. A positive imbalance makes Vzz more positive, but uneven p orbitals, which aren't counted, often outweigh it.", "Vzz at other sites: Ag −1.12.", "At another element's site that isn't called unsure, a coarser mesh of k-points may change the gradient by up to a quarter, or by 0.04 × 10²¹ V/m² where it is small.", "The remaining notes are on the crystal's structure and ground state.", "Another structure of this formula, one from OQMD in space group Pmmm, lies 9 meV per atom below the crystal."]}, "run_times": {"this_property": ["r²SCAN single point with electric field gradients, 2 runs (8 atoms): 17 s (1,944 k-points) and 32 s (4,104 k-points) on 16 vCPUs (AMD EPYC).", "r²SCAN single point (8 atoms, 960 k-points): 55 s on 4 vCPUs (AMD EPYC).", "Together these used 17 vCPU-minutes."]}}